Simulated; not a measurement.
{"formula": "BaMnV2O8", "space_group": "C2/m", "property": "phonon spectrum", "method": {"name": "harmonic phonons by finite displacements in r²SCAN+U", "program": "Our DFT code for the forces and phonopy 4.13 for the interpolation, with our own scripts for the force constants and sums", "known_error": "In our tests of r²SCAN, 11 of 136 crystals with a measured structure had an imaginary mode, and in 7 crystals whose lowest mode was at 20i to 73i cm⁻¹, VASP's lay within 9 cm⁻¹ of it."}, "notes": ["The force constants are from frozen waves at 6 distinct wavevectors, on a superlattice that is at least 10 Å across.", "The LO–TO splitting is from Born charges and ε∞ found by perturbation theory in our DFT code with PBEsol+U, on the crystal as relaxed in PBEsol+U, with a U of 3.9 eV on Mn and 2.4 eV on V, so the longitudinal modes and the highest frequency are less sure than the rest.", "The optical frequencies at Γ are without the shift of the longitudinal modes.", "The zone's boundary is listed only where a wave doubles the cell.", "The dispersion's lines are in the reciprocal axes of the conventional cell, and run from Γ up to the wave that doubles the primitive cell. A point with * is interpolated, which is least sure for the lowest branches, and can make a real mode imaginary. At ζ = 0 the longitudinal modes have their shift for that direction.", "A negative frequency is an imaginary one.", "Wavevectors q are in the reciprocal axes of the conventional cell.", "The remaining notes are on the crystal's structure and ground state.", "In our tests on oxides, the gap in r²SCAN with a U missed measured ones by 0.5 eV on average, and was about as often too wide as too narrow.", "r²SCAN+U can choose the wrong magnetic order, or give one to a crystal that really has none."], "caution": "Some of these results are doubtful; see the notes after them.", "values": {"has_imaginary_modes": true, "most_imaginary_frequency_cm-1": -36, "most_imaginary_at": "q = (1, 0, 1/2)", "highest_frequency_cm-1": 983, "optical_frequencies_at_gamma_cm-1": [62, 68, 121, 137, 138, 167, 172, 194, 197, 241, 250, 278, 324, 328, 340, 359, 368, 372, 398, 404, 440, 450, 472, 473, 506, 684, 736, 747, 801, 843, 918, 926, 953], "highest_longitudinal_frequency_at_gamma_cm-1": 963, "frequencies_at_zone_boundary_cm-1": {"q = (1, 0, 1/2)": [-36, 70, 91, 98, 118, 126, 134, 155, 171, 181, 205, 239, 257, 259, 268, 272, 307, 320, 323, 360, 362, 387, 407, 442, 481, 484, 485, 510, 696, 749, 779, 860, 868, 909, 917, 971], "q = (0, 0, 1/2)": [6, 50, 52, 65, 96, 108, 110, 163, 164, 184, 185, 213, 223, 258, 282, 312, 331, 347, 362, 364, 380, 395, 402, 437, 455, 470, 474, 528, 685, 735, 749, 799, 914, 927, 954, 955], "q = (1/2, 1/2, 0)": [24, 59, 74, 102, 116, 120, 141, 158, 186, 216, 221, 246, 251, 270, 271, 292, 300, 301, 318, 350, 369, 392, 393, 460, 474, 478, 489, 492, 729, 744, 773, 856, 873, 909, 924, 963], "q = (1, 0, 0)": [46, 55, 88, 110, 112, 119, 120, 160, 160, 193, 203, 237, 256, 259, 273, 290, 303, 304, 324, 351, 369, 386, 413, 441, 470, 480, 498, 506, 694, 750, 781, 863, 864, 898, 924, 977], "q = (1/2, 1/2, 1/2)": [52, 66, 73, 106, 106, 120, 152, 164, 174, 205, 225, 252, 256, 272, 273, 288, 299, 302, 315, 351, 371, 392, 396, 455, 466, 477, 483, 502, 731, 749, 772, 855, 858, 908, 932, 960]}, "dispersion_cm-1": {"(ζ, 0, 0)": {"ζ = 0": [0, 0, 0, 62, 76, 121, 137, 139, 167, 172, 196, 197, 241, 250, 288, 324, 328, 345, 359, 368, 374, 398, 404, 440, 472, 473, 478, 519, 684, 736, 801, 826, 870, 926, 953, 963], "ζ = 1/2*": [35, 49, 67, 75, 88, 117, 138, 146, 171, 179, 186, 220, 240, 264, 264, 310, 323, 325, 344, 352, 385, 392, 405, 441, 459, 477, 501, 512, 689, 743, 786, 851, 874, 899, 931, 983], "ζ = 1": [46, 55, 88, 110, 112, 119, 120, 160, 160, 193, 203, 237, 256, 259, 273, 290, 303, 304, 324, 351, 369, 386, 413, 441, 470, 480, 498, 506, 694, 750, 781, 863, 864, 898, 924, 977]}, "(0, ζ, 0)": {"ζ = 0": [0, 0, 0, 68, 73, 121, 137, 138, 167, 174, 194, 197, 241, 251, 278, 324, 336, 340, 368, 372, 386, 398, 404, 440, 450, 473, 493, 506, 736, 747, 801, 843, 875, 918, 926, 953], "ζ = 1/2*": [-5, 64, 75, 103, 107, 141, 154, 166, 174, 194, 224, 231, 260, 272, 277, 289, 289, 311, 338, 345, 371, 373, 419, 436, 478, 479, 492, 494, 733, 739, 788, 842, 882, 907, 922, 959], "ζ = 7/12*": [-19, 61, 78, 100, 107, 146, 159, 161, 184, 199, 219, 231, 258, 266, 268, 288, 299, 317, 331, 353, 363, 368, 420, 434, 477, 481, 493, 498, 729, 733, 791, 845, 878, 909, 916, 964], "ζ = 1": [46, 55, 88, 110, 112, 119, 120, 160, 160, 193, 203, 237, 256, 259, 273, 290, 303, 304, 324, 351, 369, 386, 413, 441, 470, 480, 498, 506, 694, 750, 781, 863, 864, 898, 924, 977]}, "(0, 0, ζ)": {"ζ = 0": [0, 0, 0, 62, 68, 121, 137, 165, 167, 172, 197, 199, 241, 250, 279, 324, 328, 341, 359, 368, 372, 398, 404, 440, 455, 472, 473, 523, 684, 736, 747, 801, 913, 926, 946, 953], "ζ = 1/4*": [26, 29, 55, 57, 64, 116, 130, 164, 165, 179, 188, 208, 231, 255, 280, 318, 330, 344, 361, 365, 377, 396, 403, 439, 455, 471, 473, 525, 684, 736, 748, 800, 913, 926, 949, 955], "ζ = 1/2": [6, 50, 52, 65, 96, 108, 110, 163, 164, 184, 185, 213, 223, 258, 282, 312, 331, 347, 362, 364, 380, 395, 402, 437, 455, 470, 474, 528, 685, 735, 749, 799, 914, 927, 954, 955]}}, "density_of_states": {"bin_width_cm-1": 50, "percent_of_modes": [3, 8, 9, 8, 7, 8, 9, 8, 5, 9, 3, 0, 0, 1, 5, 3, 2, 4, 6, 3], "percent_imaginary": 0.2}, "mean_frequency_cm-1": null, "zero_point_energy_meV_per_atom": null, "vibrational_entropy_J_per_K_mol_atoms": null, "isochoric_heat_capacity_J_per_K_mol_atoms": null}, "structure": {"cell": {"a": 8.49, "b": 5.486, "c": 7.532, "beta": 94.38}, "sites": [["Ba", "2a", 0, 0, 0], ["Mn", "2c", 0, 0, 0.5], ["V", "4i", 0.3724, 0, 0.6981], ["O", "4i", 0.2191, 0, 0.5411], ["O", "4i", 0.3159, 0, 0.9039], ["O", "8j", 0.0125, 0.2382, 0.3203]], "relaxed_in": "r²SCAN+U (U = 1.7 eV on Mn and 1 eV on V)", "starting_structure": "a calculated one, made by putting other elements into a structure from the Materials Project or the Crystallography Open Database and relaxing it with the learned potential PET-OMat"}, "ground_state": {"method": "r²SCAN+U", "program": "our DFT code", "energy_above_hull_meV_per_atom": 0, "magnetic_order": "ferromagnetic", "kind_of_order_is_decided_in_this_method": false}, "notes_on_the_results": {"notes": ["There are imaginary modes at 1 of the 6 wavevectors that were calculated. The lowest calculated mode is 36i cm⁻¹ at q = (1, 0, 1/2). It has 69% of its kinetic energy on Ba and 28% on O, and moves the atoms mostly along b. Ba moves furthest. So the crystal would distort at 0 K, unless zero-point motion prevents it. Heat can make such a structure stable, which harmonic phonons can't show.", "The sums over the modes don't count as values, since they need every mode to be real. With every imaginary mode, which is 0.2% of all, taken as a real one of the same size, the sums over the zone give a mean frequency of 397 cm⁻¹, a zero-point energy of 73.8 meV per atom, and at 298 K an entropy of 20.2 and a heat capacity of 18.1 J/(K·mol of atoms). The lowest gap in the spectrum runs from 531 to 684 cm⁻¹.", "The forces are those of its calculated ferromagnetic order at 0 K.", "The remaining notes are on the crystal's structure and ground state.", "The magnetic order is undecided, since the lowest states are too close to rank with confidence.", "The gap depends on the order: in r²SCAN+U and on the same k-points, another state, with opposed spins and no net moment, has a gap that is 0.08 eV wider."]}, "run_times": {"this_property": ["Our DFT code, r²SCAN+U single point (12 atoms, 128 k-points, spin-polarised): 29 s on 4 vCPUs (AMD EPYC).", "Our DFT code, r²SCAN+U single point, 100 runs (spin-polarised): from 13 s (12 atoms, 128 k-points) to 37 s (24 atoms, 64 k-points) on 16 vCPUs, summing to 45 min.", "Our DFT code, PBEsol+U single point, 2 runs (12 atoms, spin-polarised): 12 s (63 k-points) and 25 s (240 k-points) on 4 vCPUs (AMD EPYC).", "Our DFT code, PBEsol+U relaxation (12 atoms, 63 k-points, spin-polarised, 7 steps): 11 s on 16 vCPUs (AMD EPYC).", "Our DFT code, PBEsol+U single point with band energies, 2 runs (12 atoms, 240 k-points, spin-polarised): 12 s (bands at 114 k-points) and 14 s (bands at 38 k-points) on 16 vCPUs (AMD EPYC).", "Our DFT code, PBEsol+U DFPT permittivity and Born charges with their ground state (12 atoms, 96 k-points, further k-points of its own for the field's response, spin-polarised): 31 s on 16 vCPUs (AMD EPYC).", "phonopy, phonon spectrum and thermal properties from given force constants (12 atoms): 4 s on 4 vCPUs (AMD EPYC).", "phonopy, phonon density of states from given force constants (12 atoms): 2 s on 4 vCPUs (AMD EPYC).", "phonopy, phonon dispersion from given force constants (12 atoms): 2 s on 4 vCPUs (AMD EPYC).", "Together these used 12 vCPU-hours."]}}